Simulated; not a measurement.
{"formula": "Ba2MnZrTe5", "space_group": "Cmc2_1", "property": "band gap", "method": {"name": "HSE06, without phonons or spin–orbit coupling", "program": "dft", "known_error": "In our tests on eight chalcogenides of divalent manganese, HSE06 missed the measured gap by 0.3 eV on average, and was about 1 eV too narrow in the one oxide."}, "notes": ["Whether the gap is direct is judged in the zone of the magnetic cell, which is twice as large as the crystal's primitive cell and folds its bands.", "Spin–orbit coupling, which is left out, may narrow this gap.", "In our tests on 257 tellurides, it took 0.2 eV off the gap in the median, and up to 0.6.", "HSE06 can hold up moments and open a false gap in a compound that is really a metal, as many with one d electron or a mixed valence are.", "HSE06 with spin–orbit coupling isn't set up here for magnets.", "The remaining notes are on the crystal's structure and ground state.", "The ground state's band edges weren't searched for again with spin–orbit coupling, so its gap with that may be too wide. The ground state's two gaps alone don't show whether spin–orbit coupling has inverted the bands.", "r²SCAN+rVV10 can choose the wrong magnetic order, or give one to a crystal that really has none."], "caution": "The crystal's structure or ground state is in some doubt; see the notes after the results.", "structure": {"cell": {"a": 4.458, "b": 19.893, "c": 13.896}, "sites": [["Ba", "4a", 0, 0.1243, 0], ["Ba", "4a", 0, 0.1151, 0.3728], ["Mn", "4a", 0, 0.4334, 0.1228], ["Zr", "4a", 0, 0.2033, 0.704], ["Te", "4a", 0, 0.057, 0.7318], ["Te", "4a", 0, 0.3024, 0.0565], ["Te", "4a", 0, 0.2897, 0.3422], ["Te", "4a", 0, 0.3475, 0.6891], ["Te", "4a", 0, 0.4998, 0.9579]], "relaxed_in": "r²SCAN+rVV10", "starting_structure": "a calculated one from the Alexandria database"}, "values": {"band_gap_eV": 0.69, "gap_type": "indirect", "least_direct_gap_eV": 0.76, "band_gap_with_spin_orbit_eV": null}, "ground_state": {"method": "r²SCAN+rVV10", "program": "dft", "energy_above_hull_meV_per_atom": 32, "band_gap_eV": 0.38, "band_gap_with_spin_orbit_eV": 0.21, "magnetic_order": "antiferromagnetic"}, "notes_on_the_results": {"notes": ["The remaining notes are on the crystal's structure and ground state.", "The crystal's relaxation moved far from the starting structure."]}, "run_times": {"this_property": ["HSE06 single point with band energies, 2 runs (36 atoms, 4 k-points, bands at 6 k-points, spin-polarised): 2.5 to 4.6 min each on 32 vCPUs (Intel Xeon).", "PBEsol+U single point, 2 runs (36 atoms, 4 k-points, spin-polarised): 30 to 48 s each on 4 vCPUs (AMD EPYC).", "PBEsol+U search for the lowest filling of the orbitals (36 atoms, 4 k-points, spin-polarised, light settings): 60 s on 4 vCPUs (AMD EPYC).", "Together these used 3.9 vCPU-hours."]}}